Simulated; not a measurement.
{"material": "amorphous Ga₂₆Sb₂₀Te₅₄", "nominal_atomic_percent": {"Ga": 26.0, "Sb": 20.0, "Te": 54.0}, "how_its_cells_were_made": "A learned potential (a NEP) cooled 6 melts of about 100 atoms (starting temperature 1200 K) at 0.7 K/ps, under 0.3 GPa, and another, PET-MAD, annealed them. VASP, in r²SCAN+rVV10 without spin, then relaxed each glass's atoms and volume at 0 K. The melts were cooled under a load, which was chosen to bring six trial glasses near their measured densities. So fast a quench leaves more disorder than a real glass has, and the composition may really crystallise or unmix.", "cell": "Number 4 of 6. One cell's values scatter about the glass's.", "atoms_in_the_cell": {"Ga": 26, "Sb": 20, "Te": 54}, "structure": {"method": "A learned potential's quench, last relaxed in r²SCAN+rVV10 by our DFT code.", "cubic_cell_side_angstrom": 14.936, "positions_angstrom": {"Ga": [[7.61, 5.05, 0.85], [14.34, 12.43, 1.43], [4.84, 8.74, 12.0], [6.85, 11.09, 3.61], [12.6, 0.48, 11.54], [7.45, 7.81, 8.37], [10.7, 7.03, 1.21], [3.73, 2.18, 13.69], [10.18, 1.68, 9.53], [14.26, 7.02, 7.34], [1.15, 14.0, 13.44], [0.68, 12.76, 10.23], [10.82, 12.46, 4.0], [10.96, 7.33, 6.78], [13.77, 6.39, 3.72], [8.71, 4.36, 7.1], [4.61, 12.84, 11.33], [11.15, 5.62, 14.25], [8.28, 14.61, 11.47], [8.93, 10.86, 6.28], [6.09, 1.59, 8.36], [8.33, 13.38, 0.85], [6.34, 9.91, 14.78], [1.87, 6.68, 10.25], [3.49, 5.34, 13.49], [2.88, 10.51, 2.93]], "Sb": [[12.83, 14.36, 7.53], [14.78, 1.54, 8.05], [2.97, 1.53, 4.67], [9.9, 2.16, 0.18], [2.28, 14.92, 7.08], [12.04, 12.5, 14.89], [3.96, 4.07, 2.66], [5.89, 1.32, 4.76], [3.12, 14.36, 2.6], [9.36, 10.66, 12.24], [12.22, 8.19, 10.7], [2.42, 3.84, 8.17], [3.74, 7.96, 7.19], [1.15, 3.89, 1.9], [14.47, 14.38, 5.2], [13.76, 8.96, 14.05], [12.92, 3.12, 6.31], [12.31, 10.87, 12.27], [2.89, 6.46, 4.84], [6.37, 7.89, 5.9]], "Te": [[6.25, 10.76, 6.19], [3.79, 14.49, 13.34], [1.46, 3.64, 14.03], [13.48, 11.98, 3.95], [0.57, 14.86, 1.08], [9.93, 13.23, 6.3], [10.18, 2.12, 6.93], [10.67, 14.06, 10.28], [4.41, 10.99, 13.31], [11.88, 2.92, 11.02], [2.46, 7.61, 12.65], [1.86, 9.03, 4.86], [4.95, 5.92, 0.72], [6.13, 3.59, 6.58], [13.94, 11.95, 8.39], [1.26, 10.65, 0.91], [6.71, 7.68, 13.44], [9.76, 9.29, 8.19], [11.61, 4.95, 3.04], [7.67, 0.22, 13.95], [0.6, 4.42, 10.2], [12.24, 9.09, 1.48], [6.22, 14.42, 6.88], [13.08, 1.59, 3.96], [4.75, 1.85, 1.12], [3.57, 1.47, 9.29], [12.56, 3.69, 0.64], [0.75, 11.57, 12.54], [2.88, 12.43, 4.66], [8.36, 3.04, 2.39], [9.41, 6.0, 5.2], [8.88, 4.34, 13.49], [4.87, 3.76, 11.97], [9.43, 10.18, 3.74], [8.26, 5.54, 9.38], [13.21, 6.39, 12.7], [12.99, 8.4, 5.38], [10.58, 14.18, 2.03], [5.58, 9.28, 9.6], [6.55, 13.49, 2.75], [12.57, 0.19, 14.08], [8.26, 7.33, 1.89], [4.21, 5.87, 9.18], [5.26, 9.4, 2.3], [3.09, 12.34, 9.3], [7.71, 2.1, 10.41], [9.62, 7.89, 11.91], [0.31, 0.34, 11.16], [8.78, 10.85, 0.16], [0.71, 8.58, 8.88], [0.51, 6.65, 1.7], [0.42, 5.18, 5.63], [6.92, 12.89, 10.16], [12.23, 5.82, 8.53]]}}, "density": {"method": "The volume that VASP's r²SCAN+rVV10 gave after the learned potential's quench.", "known_error": "It was about 4% under the measured density in 32 chalcogenide glasses and films.", "g_per_cm3": 5.55}, "thermal_conductivity": {"method": "Calculated by the harmonic theory of Allen and Feldman, in r²SCAN+rVV10 without spin, by our plane-wave PAW DFT code. That relaxed the cell's atoms again at its volume, to 0.003 eV/Å, and found its force constants by perturbation theory, at 420 eV and Γ. They were interpolated to 4×4×4 wavevectors, with the long-ranged forces of the Born charges. A mode's diffusivity sums its couplings to the others by the heat flux, and we gave that sum's delta function a Gaussian's standard deviation of 0.32 meV, which is four spacings of the lower half of the modes. The modes have Bose–Einstein statistics, and the structure is frozen at every temperature. Anharmonicity, the long free paths of sound waves, any electrons' heat and a film's interfaces are left out.", "known_error": "It usually reads low, and it failed its check on changes. For about 35 chalcogenide glasses and films at room temperature, it gave a median of about 0.75 of the measured value, and 0.6 to 1.15 for eight in ten. Most bulk selenides read about 0.7, as did Ge₂Sb₂Te₅, the best-measured film, while one laboratory's films and two Te-rich glasses mostly read high. It followed the changes among bulk Ge–Ga–Se glasses, but among like tellurides it did worse than assuming none. Other temperatures are unchecked, and many such glasses soften or crystallise below 600 K.", "at_300_k_w_per_m_k": 0.149, "along_x_y_and_z_at_300_k_w_per_m_k": [0.157, 0.139, 0.151], "by_temperature_w_per_m_k": {"100 K": 0.139, "150 K": 0.145, "200 K": 0.147, "250 K": 0.149, "300 K": 0.149, "400 K": 0.15, "500 K": 0.15, "600 K": 0.151}}, "dielectric_response": {"method": "Perturbation theory in r²SCAN+rVV10 by our DFT code, on one shifted k-point, with the ions' part from the harmonic modes at Γ. One soft mode can dominate that part in a cell.", "known_error": "These weren't checked against measurements, and defect levels in a quenched cell's gap can inflate them. In 99 chalcogenide cells the electronic constant was a median 6% above that of a method in VASP, and the static one 9%. In this cell, the program warned that the k-points may be too few for this response.", "electronic_dielectric_constant": 13.6, "static_dielectric_constant": 29.1, "mean_born_charges_e": {"Ga": 2.44, "Sb": 1.54, "Te": -1.74}}, "run_times": ["r²SCAN+rVV10 relaxation, perturbation theory with a field and Allen–Feldman sums in our DFT code (100 atoms): 4,711 s on 16 vCPUs (AMD EPYC)."]}